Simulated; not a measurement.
{"formula": "Mg2In4Bi3", "space_group": "P-1", "property": "electric field gradients and quadrupole couplings", "method": {"name": "r²SCAN+rVV10", "program": "dft", "known_error": "In our tests on 74 crystals, 83 quadrupole couplings of various elements lay typically 10% from the measured ones, and within 25% four times in five, though small ones can be far off."}, "notes": ["The gradients are for atoms at rest. Vzz is the tensor's principal value of largest size. A coupling is the size of eQVzz/h, for the isotope's tabulated quadrupole moment Q (Stone, IAEA, INDC(NDS)-0833, 2021, and for Bi arXiv:2503.19488). A site's number counts its element's sites in the structure's order. The gradients are calculated with harder PAW data than usual, which can change the gradients at elements other than Bi by about a tenth.", "Spin–orbit coupling is left out, which can move the gradients at and beside In and Bi. In our tests it moved some heavy elements' by next to nothing, and Bi's in Bi₂Se₃ by over half.", "At Mg, In1 and In2, a coarser mesh of k-points may change the gradient by up to a quarter, or by 0.04 × 10²¹ V/m² where it is small."], "caution": "Some of these results are doubtful; see the notes after them.", "structure": {"cell": {"a": 4.813, "b": 6.623, "c": 8.36, "alpha": 76.38, "beta": 91.05, "gamma": 75.57}, "sites": [["Mg", "2i", 0.2163, 0.8341, 0.707], ["In", "2i", 0.1724, 0.4618, 0.3448], ["In", "2i", 0.3421, 0.3599, 0.9324], ["Bi", "1a", 0, 0, 0], ["Bi", "2i", 0.3912, 0.8615, 0.3572]], "relaxed_in": "r²SCAN+rVV10", "starting_structure": "a calculated one from the Alexandria database"}, "values": {"sites": {"Mg": {"Vzz_1e21_V_per_m2": -0.51, "asymmetry": 0.25, "isotope": "25Mg", "quadrupole_coupling_size_MHz": 2.47, "highest_NQR_line_MHz": 0.733}, "In1": {"Vzz_1e21_V_per_m2": -7.43, "asymmetry": 0.26, "isotope": "115In", "quadrupole_coupling_size_MHz": 139, "highest_NQR_line_MHz": 23.0}, "In2": {"Vzz_1e21_V_per_m2": 7.31, "asymmetry": 0.37, "isotope": "115In", "quadrupole_coupling_size_MHz": 136, "highest_NQR_line_MHz": 22.5}, "Bi1": {"Vzz_1e21_V_per_m2": -52.7, "asymmetry": 0.86, "Vzz_axis": "at 20° to its shortest bond (to Mg)", "isotope": "209Bi", "quadrupole_coupling_size_MHz": 538, "highest_NQR_line_MHz": 84.0}, "Bi2": {"Vzz_1e21_V_per_m2": 41.0, "asymmetry": 0.93, "Vzz_axis": "at 43° to its shortest bond (to Mg)", "isotope": "209Bi", "quadrupole_coupling_size_MHz": 418, "highest_NQR_line_MHz": 64.5}}}, "ground_state": {"method": "r²SCAN+rVV10", "program": "dft", "energy_above_hull_meV_per_atom": 102, "magnetic_order": "none"}, "notes_on_the_results": {"notes": ["By Löwdin's projections, Bi1's p orbital along the axis of Vzz holds 1.37 electrons, and the two across it 1.01 each on average; Bi2's p orbital along the axis of Vzz holds 1.06 electrons, and the two across it 1.30 each on average. These counts move charge from anions to cations, so they compare only between sites with like neighbours, and to about 0.03 electron. In our tests such counts followed large changes of a gradient, but not always those of about 10%.", "Where the asymmetry is near 1, Vzz's sign and axis say little.", "The remaining notes are on the crystal's structure and ground state.", "The crystal's relaxation moved far from the starting structure."]}, "run_times": {"this_property": ["r²SCAN+rVV10 single point with electric field gradients, 2 runs (9 atoms, 800 eV cutoff): 4.6 min (792 k-points) and 9.1 min (1,836 k-points) on 16 vCPUs (Intel Xeon).", "r²SCAN+rVV10 single point (9 atoms, 378 k-points): 37 s on 16 vCPUs (Intel Xeon).", "Together these used 3.8 vCPU-hours."]}}